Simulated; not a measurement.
{"formula": "Rh5Ir", "space_group": "Cmmm", "property": "plasma frequency and Fermi velocity", "method": {"name": "r²SCAN", "program": "The DFT code and BoltzTraP2 26.3.1", "known_error": "In our tests on 28 metals, its plasma frequencies missed the measured ones by 13% in the median and were mostly too high, most of all in the magnets Fe and FeSn, at 1.7 and 2.6 times the measured."}, "notes": ["BoltzTraP2 interpolated the bands from 7553 irreducible k-points. The sums over the Fermi surface are at 300 K, without spin–orbit coupling. The plasma frequency is Drude's, unscreened. All electrons are taken to have one mean free path λ, which isn't calculated. Correlations that make electrons heavier are left out."], "structure": {"cell": {"a": 3.807, "b": 11.42, "c": 3.808}, "sites": [["Rh", "2a", 0, 0, 0], ["Rh", "4i", 0, 0.3334, 0], ["Rh", "4j", 0, 0.1648, 0.5], ["Ir", "2c", 0.5, 0, 0.5]], "relaxed_in": "r²SCAN", "starting_structure": "a calculated one from the Alexandria database"}, "values": {"plasma_frequency_eV": 8.59, "rms_fermi_velocity_1e5_m_per_s": 5.85, "resistivity_times_mean_free_path_1e-16_ohm_m2": 4.15, "lowest_plasma_frequency_eV": 7.97, "highest_plasma_frequency_eV": 9.13, "resistivity_times_mean_free_path_along_best_axis_1e-16_ohm_m2": 3.74, "resistivity_times_mean_free_path_along_worst_axis_1e-16_ohm_m2": 4.73}, "ground_state": {"method": "r²SCAN", "program": "dft", "energy_above_hull_meV_per_atom": 4, "magnetic_order": "none"}, "notes_on_the_results": {"notes": ["The plasma frequency is 9.13 eV along c, 8.64 along a and 7.97 along b, with a root mean square of 8.59. On their own k-mesh, these sums have 1.14 states per eV and atom at the Fermi level.", "The resistivity times λ is 3.74 × 10⁻¹⁶ Ω m² along c, 4.09 along a and 4.73 along b, with a harmonic mean of 4.15."]}, "run_times": {"this_property": ["r²SCAN single point with band energies, 6 runs (6 atoms, 540 k-points): from 18 s (bands at 156 k-points) to 31 s (bands at 320 k-points) on 4 vCPUs (Intel Xeon), summing to 2.4 min.", "r²SCAN single point with band energies, 10 runs (6 atoms, 540 k-points): from 8 s (bands at 874 k-points) to 23 s (bands at 1,259 k-points) on 16 vCPUs (Intel Xeon), summing to 2.6 min.", "BoltzTraP2, band interpolation and Boltzmann transport, 4 runs (6 atoms): from 11 s (10 bands, 156 irreducible k-points) to 59 s (11 bands, 2,621 irreducible k-points) on 4 vCPUs (AMD EPYC), summing to 99 s.", "BoltzTraP2, band interpolation and Boltzmann transport (6 atoms, 11 bands, 7,553 irreducible k-points): 3.5 min on 32 vCPUs (AMD EPYC).", "Together these used 2.8 vCPU-hours."]}}